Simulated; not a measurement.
{"formula": "NiBi", "space_group": "Cmcm", "property": "dilute substitutional solute", "of": {"solute": "Si"}, "method": {"name": "r²SCAN supercell, relaxed in a fixed cell and corrected for its strain", "program": "dft", "known_error": "In pure non-magnetic metals, plain r²SCAN missed 22 measured heats of solution by 0.13 eV on average and up to 0.5, 32 changes of volume by 0.6 Å³ and up to 3.8, with transition metals' the worst, and 18 bindings with a vacancy by 0.07 eV and up to 0.2, and all three heats at saturation were 0.3 to 0.7 eV too high; no compound was checked."}, "notes": ["One atom of Si took the place of one of Bi or Ni in a supercell of 48 atoms that repeats every 10.0 Å, and the atoms were relaxed in the fixed cell. Each of two unlike sites was calculated.", "The values leave out spin–orbit coupling."], "caution": "Some of these results are doubtful; see the notes after them.", "values": {"replaces": "Bi", "heat_of_solution_from_its_element_eV": -0.36, "chemical_potential_of_the_replaced_atom_for_that_heat_from_its_element_eV": 0.0, "heat_of_solution_at_saturation_eV": 1.38, "change_of_volume_Å3_per_solute_atom": -4.7}, "structure": {"cell": {"a": 3.721, "b": 10, "c": 4.016}, "sites": [["Ni", "4c", 0, 0.0758, 0.25], ["Bi", "4c", 0, 0.3611, 0.25]], "relaxed_in": "r²SCAN", "starting_structure": "a calculated one from the Materials Cloud three-dimensional crystals database, as copied in the data set Massive Atomic Diversity"}, "ground_state": {"method": "r²SCAN", "program": "dft", "energy_above_hull_meV_per_atom": 139, "magnetic_order": "none"}, "notes_on_the_results": {"notes": ["Its heat of solution on Bi is −0.36 eV, counted from Si (space group Fd-3m), so dissolving it gives off heat. By these energies the host lies above a mixture of other phases, and so can't grow in equilibrium. The conditions that those would set stand in for its growth, with a chemical potential, counted from the element at 0 K, of 0.00 eV for Bi. The heat would be 0.51 eV on Ni. At saturation the heat on Bi is 1.38 eV, with chemical potentials, counted from the elements at 0 K, of −1.75 eV for Si and 0.00 eV for Bi, in equilibrium with elemental Bi, elemental Ni and solid Ni₃Si from the Materials Project. The higher the heat at saturation, the less dissolves. The host lies 139 meV per atom above its competing phases of other formulas, and is taken as level with them for the chemical potentials, which is a convention: setting them by the host and some of those phases could move a heat by many times that much.", "With the Si on Bi, relaxing moves the nearest atoms: 7 Ni by between 0.91 Å inwards and 0.21 Å outwards. The Si ends 0.50 Å off the site, and as nearest neighbours has 7 Ni at 2.26 to 3.52 Å and 3 Bi at 3.18 to 3.35 Å. By the cell's stress and the host's bulk modulus, each atom of Si would shrink the crystal by 4.7 Å³, or 25% of a mean atom's volume. This state has no moments, and no run started with one on the solute.", "On Ni the Si would change the volume by +12.3 Å³, and has 2 Ni at 2.23 Å and 7 Bi at 2.93 to 2.99 Å.", "No site between the atoms was calculated. Each cell was relaxed again after the Si had been pushed 0.3 Å off its place, so that no symmetry could hold it. That lowered the cell's energy by 0.02 eV for the lone Si on Bi, and the results above are for that form. A lower form may still have been missed. Zero-point motion and the entropy of vibrations are left out.", "The remaining notes are on the crystal's structure and ground state.", "Another structure of this formula, one from the Materials Project in space group P6_3/mmc, lies 115 meV per atom below the crystal."]}, "run_times": {"this_property": ["Choice of a supercell: 3 s on 16 vCPUs (Intel Xeon).", "r²SCAN single point, 3 runs (4 atoms, 2,304 k-points): 29 to 30 s each on 4 vCPUs (Intel Xeon), summing to 88 s.", "r²SCAN single point, 6 runs (48 atoms): from 2.2 min to 5.8 min (both of those: 192 k-points) on 16 vCPUs (Intel Xeon), summing to 20 min.", "r²SCAN relaxation in a fixed cell, 7 runs (48 atoms, 3×3×3 k-mesh): from 35 s (4 steps) to 5.5 min (9 steps) on 16 vCPUs, summing to 16 min.", "Together these used 9.8 vCPU-hours.", "Its runs, timed or not, include those on the perfect crystal, but not any shared ones behind its elements' energies and its competing phases."]}}